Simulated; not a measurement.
{"film": "amorphous In–Zn oxide (In:Zn = 2:1)", "defect": "one added H", "method": "Plane-wave PAW DFT in VASP 6.6.1, with the potentials In_d, Ga_d_GW, Zn, O and H, at 450 eV, in a periodic amorphous cell of about 72 metal atoms, made self-consistent at the one k-point (¼, ¼, ¼). Each run begins with a rough one in PBEsol, which in a charged cell gives a BRMIX warning, as it starts from neutral atoms. Every run is a single point at a structure that r²SCAN relaxed in our DFT code, in a cell that a learned potential had quenched. A defect's structure is a minimum from a search about one site. It needn't be the lowest there, nor its charge the stable one. The cell has one defect for about 100 O, and a uniform background cancels any charge. Its O are matched to the perfect film's by the least movement, which also names any vacant site, and a distance from the defect is from the nearest of that site and its H. r²SCAN and LAK are meta-GGAs, and HSE06 is a screened hybrid. A quadrupole coupling, as NMR sees it, is C_Q = eQV_zz/h, where V_zz is the largest principal value in size of the electric field gradient at the nucleus, with the atoms at rest and no spin. η is that tensor's asymmetry, from 0 to 1, and near 1 the sign of C_Q means little. Q is 2.85783 for ²H, −25.58 for ¹⁷O, 772 for ¹¹⁵In, 107 for ⁷¹Ga and 122 for ⁶⁷Zn, in mb (Pyykkö, Mol. Phys. 116, 1328, 2018), the last good to 8%. The cores are frozen, so their polarisation is left out. The atoms described are any H, any hydroxyl's O, the nearest metal to any H on metal and, where electrons are trapped, the nearby metal or pair of metals whose spheres gain most s electrons in r²SCAN. Beside an H, those must also match the metals that hold the electrons in our DFT code. If that leaves no O or no metal, the most changed one is added, which is that within 4 Å whose 1s level the defect moves most, up or down. In, Ga and Zn count as bonded to O within 2.65, 2.35 and 2.5 Å, and to H within 2.45, 2.2 and 2.25, and H to O within 1.3.", "film's_making": "The film is modelled by 8 cubic, periodic and stoichiometric cells of 168 atoms, with no surface and no hydrogen of their own. A learned potential cooled each from a melt, at 30 K/ps from 1,900 to 700 K, at no pressure. Most compositions were cooled more slowly, but those like this one then tend to crystallise. r²SCAN relaxed the cells to zero pressure, though a cube keeps a shear stress of about 1 GPa, and aged them: it put a vacancy (neutral, and +2) or a proton at each O, or a hydride beside each metal atom, relaxed, undid that and relaxed again, and kept any form that was over 0.04 eV lower with no O–O or metal–metal bond. A wider search can still find lower ones. A sputtered or ALD film isn't made so, and its structure may differ.", "known_errors": "Against PySCF's r²SCAN with all electrons in 11 small molecules, the gradients at In, Ga and Zn were on average 10 to 12% too small with the usual potentials, and 2 to 4% with semicore ones, which free the next s and p shells. With either they were about 4% too small at O, and 3% too large at H. In four cells of amorphous InGaZnO₄, semicore potentials raised In's by 10%, Ga's by 9% and Zn's by 4%. No value here is corrected for that. In five defects' cells with the usual potentials, a cutoff of 600 eV or four k-points moved an element's in r²SCAN by under 1% on average. No larger cell was tried, and no second code has repeated a film.", "lab_check": "Against seven measured couplings of Zn, Ga and O in crystalline oxides and hydroxides, r²SCAN's median miss was 20%, which misses our bar of 15%, LAK's 20% and HSE06's 18%. r²SCAN's were 20 to 26% too small at three Ga, 43% at the one Zn, and up to 17% too large at three O. With semicore potentials, which we tried afterwards, its median miss was 18%. We found none at In or H, or in a film.", "series": "Quadrupole couplings: added H atoms in amorphous In–Zn oxide (In:Zn = 2:1)", "cell": {"name": "cell 4, site 95", "atoms_with_no_defect": "In48 Zn24 O96", "side_Å": 13.02, "film's_density_g/cm³": 6.48}, "charge": "−1", "hydrogen_is": "H on metal", "atoms_within_4_Å_of_the_defect_or_described_below,_by_their_numbers_in_this_cell,_xyz_in_Å": "H 168: 0.00 0.00 0.00; In 10: 0.92 0.06 -1.57; In 45: 0.00 0.45 1.82; O 88: -2.17 0.08 1.36; Zn 62: -0.75 -2.48 -0.52; O 137: 1.02 -2.09 -1.41; O 143: -0.98 0.11 -2.78; O 122: 1.69 1.98 -1.40; O 109: 1.86 1.60 1.67; O 95: 1.38 -0.98 2.59; O 100: -1.09 -2.46 1.63; In 39: -2.46 1.94 0.45; O 106: -0.94 2.44 1.95; O 116: -2.55 -1.85 -1.02; O 157: -1.77 2.57 -1.44; Zn 65: 0.14 3.14 -1.50; O 130: 3.51 0.02 -1.26; In 12: 3.37 1.76 -0.01; In 23: -3.10 -1.90 1.22; O 117: -0.86 0.29 3.81; O 108: 1.83 -0.04 -3.55", "about_this_form": ["This form came from a search for H on metal, which usually isn't the lowest at this charge: in r²SCAN a hydroxyl beside a metal–metal bond is often lower."], "nuclei": [{"nucleus": "²H of atom 168", "is": "an H on metal", "neighbours_(and_how_many_O_each_metal_has)": "In at 1.82 Å (5 O), In at 1.87 Å (5 O); nearest O at 2.56 and 2.72 Å", "C_Q_MHz": {"r²SCAN": 0.078, "LAK": 0.081, "HSE06": 0.08}, "η": {"r²SCAN": 0.1, "LAK": 0.11, "HSE06": 0.11}}, {"nucleus": "¹⁷O of atom 88", "is": "the most changed O within 4 Å", "neighbours_(and_how_many_O_each_metal_has)": "In at 2.09 Å (6 O), In at 2.19 Å (6 O), In at 2.25 Å (5 O)", "from_the_defect_Å": 2.56, "in_the_perfect_film": "In at 2.06 Å (5 O), In at 2.13 Å (5 O), In at 2.28 Å (6 O), Zn at 2.40 Å (5 O)", "moved_from_there_Å": 1.85, "in_the_perfect_film_in_r²SCAN": {"C_Q_MHz": 2.9, "η": 0.52}, "C_Q_MHz": {"r²SCAN": 3.8, "LAK": 3.46, "HSE06": 4.07}, "η": {"r²SCAN": 0.36, "LAK": 0.38, "HSE06": 0.36}}, {"nucleus": "¹¹⁵In of atom 10", "is": "the nearest metal to an H on metal", "neighbours": "O at 2.08, 2.15, 2.19, 2.25 and 2.61 Å; H at 1.82 Å; nearest metal In at 3.04 Å", "from_the_defect_Å": 1.82, "in_the_perfect_film": "O at 2.06, 2.13, 2.13, 2.16 and 2.28 Å; nearest metal Zn at 2.99 Å", "moved_from_there_Å": 0.37, "in_the_perfect_film_in_r²SCAN": {"C_Q_MHz": -196, "η": 0.99}, "C_Q_MHz": {"r²SCAN": 319, "LAK": 315, "HSE06": 333}, "η": {"r²SCAN": 0.17, "LAK": 0.17, "HSE06": 0.2}}], "other_atoms_within_4_Å": {"columns": "the atom (and its neighbours), its distance from the defect in Å, C_Q in MHz in the perfect film in r²SCAN, the same here in r²SCAN, LAK and HSE06, and η here in r²SCAN", "rows": ["In 45 (5 O and 1 H, was 5 O) 1.87 -144 118 118 124 0.61", "Zn 62 (4 O, was 5 O) 2.64 -16.7 22.0 22.4 22.5 0.80", "O 137 (In3Zn) 2.72 4.32 4.16 3.84 4.41 0.15", "O 143 (In4) 2.95 -1.37 1.43 1.34 1.53 0.70", "O 122 (In2Zn) 2.95 4.03 3.56 3.30 3.74 0.59", "O 109 (In4) 2.97 1.60 1.33 1.26 1.38 0.28", "O 95 (In3) 3.09 5.08 5.22 4.75 5.57 0.60", "O 100 (In2Zn2) 3.15 -1.48 1.41 -1.37 1.44 0.94", "In 39 (6 O) 3.16 -164 210 208 221 0.80", "O 106 (In4) 3.26 1.68 1.57 1.48 1.63 0.46", "O 116 (In3Zn, was In2Zn) 3.32 5.40 6.48 6.03 6.79 0.44", "O 157 (In2Zn2) 3.44 -1.76 -1.50 -1.40 -1.54 0.69", "Zn 65 (4 O) 3.48 -12.2 -13.0 -13.2 -13.6 0.22", "O 130 (In4, was In3) 3.73 4.46 2.82 2.67 2.95 0.53", "In 12 (6 O) 3.80 -187 166 165 175 0.84", "In 23 (6 O, was 5 O) 3.83 144 -122 -121 -127 0.61", "O 117 (In3Zn) 3.92 -2.66 -2.54 -2.40 -2.58 0.25", "O 108 (In4) 3.99 1.95 -1.31 -1.26 -1.39 0.73"]}, "run_times": ["r²SCAN ground state, with core levels and field gradients, in VASP, 2 runs (168 to 169 atoms): 620 to 707 s each on 16 vCPUs (AMD EPYC, Intel Xeon).", "LAK ground state, with core levels and field gradients, in VASP (169 atoms): 786 s on 16 vCPUs (AMD EPYC).", "HSE06 ground state, with core levels and field gradients, in VASP (169 atoms): 2,148 s on 16 vCPUs (Intel Xeon)."]}